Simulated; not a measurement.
{"formula": "MgIr4Si6", "space_group": "I-42m", "property": "Mössbauer parameters", "of": {"nucleus": "193Ir"}, "method": {"name": "r²SCAN", "program": "dft", "known_error": "These runs use's own PAW data, which differ from the ground state's."}, "notes": ["Spin–orbit coupling is left out, which can move the gradients at and beside Ir. In our tests it moved some heavy elements' by next to nothing, and Bi's in Bi₂Se₃ by over half."], "structure": {"cell": {"a": 6.312, "c": 8.802}, "sites": [["Mg", "2a", 0, 0, 0], ["Ir", "8i", 0.1925, 0.1925, 0.4161], ["Si", "4c", 0, 0.5, 0], ["Si", "8i", 0.1561, 0.1561, 0.7012]], "relaxed_in": "r²SCAN", "starting_structure": "a guess, made by putting other elements into a known structure and scaling its cell"}, "values": {"sites": {"Ir": {"isomer_shift_mm_per_s": 0.53, "quadrupole_splitting_mm_per_s": -0.84, "Vzz_1e21_V_per_m2": -5.08, "asymmetry": 0.7, "Vzz_axis": "along c (towards a neighbouring Si)"}}}, "ground_state": {"method": "r²SCAN", "program": "dft", "energy_above_hull_meV_per_atom": 74, "magnetic_order": "none"}, "notes_on_the_results": {"notes": ["The parameters are for atoms at rest. Velocities are for the γ ray of 73 keV. The splitting has the sign of eQVzz, for the ground level's tabulated quadrupole moment Q of +751 mb (Stone, IAEA, INDC(NDS)-0833, 2021).", "By Löwdin's projections in the DFT code, Ir's d orbitals hold 8.16 electrons, and dxy + dx²−y² − (dxz + dyz)/2 − dz² is +0.05, with z along the axis of Vzz. These counts move charge from anions to cations, so they compare only between sites with like neighbours, and to about 0.03 electron. A positive imbalance makes Vzz more positive, but uneven p orbitals, which aren't counted, often outweigh it.", "The isomer shift is against Ir metal, from the density at the nucleus by a straight line that is fitted to the measured shifts of 7 sites. So few sites make the known error itself unsure, and five of them are complex ions, which we calculated in salts of our own choice."]}, "run_times": {"this_property": ["r²SCAN single point with electric field gradients (11 atoms, 10×10×10 k-mesh): 43 s on 4 vCPUs (Intel Xeon).", "r²SCAN single point with electric field gradients on a coarser k-mesh as a check (11 atoms, 8×8×8 k-mesh): 50 s on 4 vCPUs (Intel Xeon).", "r²SCAN single point (11 atoms, 8×8×8 k-mesh): 23 s on 4 vCPUs (AMD EPYC).", "Together these used 7.7 vCPU-minutes."]}}